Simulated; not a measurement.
{"formula": "BaNi2Ga3", "space_group": "Cmcm", "property": "electric field gradients and quadrupole couplings", "method": {"name": "r²SCAN", "program": "our DFT code", "known_error": "In our tests on 74 crystals, 83 quadrupole couplings of various elements lay typically 10% from the measured ones, and within 25% four times in five, though small ones can be far off."}, "notes": ["The gradients are for atoms at rest. Vzz is the tensor's principal value of largest size. A coupling is the size of eQVzz/h, for the isotope's tabulated quadrupole moment Q (Stone, IAEA, INDC(NDS)-0833, 2021). A site's number counts its element's sites in the structure's order.", "The gradient at Ni is less sure than the known error says. In our repeats of gradients over 0.3 × 10²¹ V/m² that passed our other checks, our DFT code's and VASP's sizes differed by over a quarter at 17 of 48 sites of Ni and 12 of 44 of Ir, against 4% of all others."], "caution": "Some of these results are doubtful; see the notes after them.", "values": {"sites": {"Ba": {"Vzz_1e21_V_per_m2": -14.3, "asymmetry": 0.4, "isotope": "137Ba", "quadrupole_coupling_size_MHz": 81.7, "highest_NQR_line_MHz": 41.9}, "Ni": {"Vzz_1e21_V_per_m2": 1.45, "asymmetry": 0.56, "isotope": "61Ni", "quadrupole_coupling_size_MHz": 5.69, "highest_NQR_line_MHz": 2.99}, "Ga1": {"Vzz_1e21_V_per_m2": -5.94, "asymmetry": 0.42, "Vzz_axis": "along a", "isotope": "69Ga", "quadrupole_coupling_size_MHz": 24.6, "highest_NQR_line_MHz": 12.6}, "Ga2": {"Vzz_1e21_V_per_m2": -8.17, "asymmetry": 0.66, "Vzz_axis": "at 35° to its shortest bond (to Ni)", "isotope": "69Ga", "quadrupole_coupling_size_MHz": 33.8, "highest_NQR_line_MHz": 18.1}}}, "structure": {"cell": {"a": 10.617, "b": 7.78, "c": 5.14}, "sites": [["Ba", "4c", 0, 0.1471, 0.25], ["Ni", "8e", 0.305, 0, 0], ["Ga", "4c", 0, 0.5718, 0.25], ["Ga", "8g", 0.2028, 0.7751, 0.25]], "relaxed_in": "r²SCAN", "starting_structure": "a calculated one from the Open Quantum Materials Database"}, "ground_state": {"method": "r²SCAN", "program": "our DFT code", "energy_above_hull_meV_per_atom": 0, "magnetic_order": "none"}, "notes_on_the_results": {"notes": ["By Löwdin's projections, Ga1's p orbital along the axis of Vzz holds 0.85 electrons, and the two across it 0.73 each on average; Ga2's p orbital along the axis of Vzz holds 0.89 electrons, and the two across it 0.71 each on average. These counts move charge from anions to cations, so they compare only between sites with like neighbours, and to about 0.03 electron. In our tests an imbalance of under 0.2 electron followed the gradient poorly.", "At Ba and Ni, a coarser mesh of k-points may change the gradient by up to a quarter, or by 0.04 × 10²¹ V/m² where it is small."]}, "run_times": {"this_property": ["Our DFT code, r²SCAN single point with electric field gradients, 2 runs (12 atoms): 10 s (420 k-points) and 21 s (864 k-points) on 16 vCPUs (AMD EPYC).", "Our DFT code, r²SCAN single point (12 atoms, 420 k-points): 16 s on 16 vCPUs (AMD EPYC).", "Together these used 13 vCPU-minutes."]}}